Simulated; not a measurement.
{"formula": "BaRh2Ge4S6", "space_group": "Pbca", "property": "self-trapping of a carrier as a small polaron", "of": {"carrier": "electron"}, "method": {"name": "r²SCAN supercell at one k-point, searched from several distortions in PBEsol, with the carrier's self-interaction avoided by taking its energy from an orbital of the distorted, neutral cell and its forces from a run with a twentieth of it, and corrected for the cell's size", "program": "VASP 6.6.1, with our DFT code for the permittivities, and pydefect 0.10.1 for the correction", "known_error": "In 34 cases in oxides and halides, of which only three were free holes, it agreed with measurement on whether a carrier traps itself."}, "notes": ["A starting distortion around a single atom was calculated for Rh and Ge, and for no other element.", "The remaining notes are on the crystal's structure and ground state.", "The gap in r²SCAN is typically 20 to 30% too narrow, by our tests."], "structure": {"cell": {"a": 5.93, "b": 29.333, "c": 5.989}, "sites": [["Ba", "4a", 0, 0, 0], ["Rh", "8c", 0.0126, 0.2005, 0.4953], ["Ge", "8c", 0.0815, 0.6234, 0.9187], ["Ge", "8c", 0.1101, 0.6841, 0.3799], ["S", "8c", 0.0041, 0.5516, 0.0044], ["S", "8c", 0.0119, 0.1135, 0.9625], ["S", "8c", 0.1258, 0.2233, 0.8813]], "relaxed_in": "r²SCAN", "starting_structure": "a measured one from the Crystallography Open Database"}, "values": {"trapping_energy_eV": 0.0}, "ground_state": {"method": "r²SCAN", "program": "our DFT code", "energy_above_hull_meV_per_atom": 13, "magnetic_order": "none"}, "notes_on_the_results": {"notes": ["The supercell has 104 atoms, and its images lie 8.4 Å apart. In that cell, at one mean-value k-point, away from Γ, VASP relaxed four starting distortions with PBEsol, and then with r²SCAN the lowest that stayed localised and the likeliest that didn't. In r²SCAN, at that k-point, the undistorted cell's lowest empty orbital is 56% on Rh, 26% on S and 18% on Ge, counting only what lies within spheres about the atoms, which would miss much of it if it is s-like. The electron's level is the energy of the lowest empty orbital of the distorted, neutral cell.", "A localised electron is only metastable, and costs 0.14 eV more than a free one at the conduction-band bottom. So the trapping energy is given as 0. Its level lies 0.06 eV below that edge, and the distortion costs 0.20 eV.", "22% of its orbital is on one Rh, with 10% on one Ge and 13% in all on two more Rh, up to 5.9 Å away. The first Rh's 3 bonds to Ge, of 2.38 to 2.41 Å, change by between −0.01 and +0.01 Å, and its 3 bonds to S, of 2.43 to 2.51 Å, change by between −0.01 and +0.03 Å. Farther out, two S at 3.78 to 3.92 Å move most, by 0.11 Å.", "These energies already include pydefect's correction for the cell's small size, mostly for the ions' polarisation beyond it. It lowers the electron's energy by 0.01 eV and deepens its level by 0.00 eV, but those parts depend on the supercell, and only the totals belong to the crystal. The correction uses a high-frequency permittivity of 9.9 to 10.8 by axis, and a static permittivity of 16.2 to 18.6 by axis."]}, "run_times": {"this_property": ["Our DFT code, r²SCAN single point (52 atoms, 18 k-points): 15 s on 16 vCPUs (AMD EPYC).", "Our DFT code, r²SCAN DFPT Γ-point phonons, permittivity and Born charges with their ground state (52 atoms, 25 k-points, further k-points of its own for the field's response): 12 min on 16 vCPUs (AMD EPYC).", "pydefect, finite-size charge corrections, 5 runs: 4 to 15 s each on 4 vCPUs (AMD EPYC), summing to 34 s."]}}